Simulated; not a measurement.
{"formula": "Au2HfIn", "space_group": "P4/mmm", "property": "Bader charges", "method": {"name": "r²SCAN, with Bader's analysis of the density", "program": "our DFT code", "known_error": "In our tests on over 100 crystals, our DFT code's and VASP's mean charges of an element differed by 0.01 e in the median, and by about 0.3 e at most, in perchlorates, where our DFT code's match a calculation with all the electrons."}, "notes": ["A Bader charge is not an oxidation state: in a salt it's usually smaller, and in an alloy it also counts how the atoms share the space.", "Our own script averages the atoms' charges, and gives any maximum of the density on a bond between two like atoms of a non-metal or metalloid to those atoms.", "Electrons between the atoms, as in an electride, count as an atom's unless the density has a maximum there.", "The values leave out spin–orbit coupling.", "The remaining notes are on the crystal's structure and ground state.", "r²SCAN can give a metal moments that are too large, or that the real one lacks, and can choose the wrong order."], "caution": "The crystal's structure or ground state is in some doubt; see the notes after the results.", "values": {"mean_charges_e": {"Au": -1.11, "Hf": 1.68, "In": 0.54}, "mean_basin_volumes_Å3": {"Au": 23.1, "Hf": 13.9, "In": 18.3}}, "structure": {"cell": {"a": 3.229, "c": 7.52}, "sites": [["Au", "2g", 0, 0, 0.2397], ["Hf", "1c", 0.5, 0.5, 0], ["In", "1d", 0.5, 0.5, 0.5]], "relaxed_in": "r²SCAN", "starting_structure": "a calculated one from the Alexandria database"}, "ground_state": {"method": "r²SCAN", "program": "our DFT code", "energy_above_hull_meV_per_atom": 120, "magnetic_order": "antiferromagnetic", "kind_of_order_is_decided_in_this_method": false}, "notes_on_the_results": {"notes": ["The remaining notes are on the crystal's structure and ground state.", "Another structure of this formula, one from the Materials Project in space group Fm-3m, lies 54 meV per atom below the crystal.", "The magnetic order is undecided, since the lowest states are too close to rank with confidence."]}, "run_times": {"this_property": ["Our DFT code, r²SCAN single point with Bader charges (8 atoms, 1,350 k-points, spin-polarised): 47 s on 16 vCPUs (Intel Xeon)."]}}